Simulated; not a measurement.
{"formula": "Li2W2O7", "space_group": "P-1", "property": "point defect", "of": {"defect": "Li vacancy", "site": ["Li", "2i", 0.3093, 0.2394, 0.4046]}, "method": {"name": "r²SCAN supercell at one k-point, searched from several starting structures in PBEsol, corrected for its size, and set against HSE06's band edges", "program": "VASP 6.6.1, with our DFT code for the band edges and the permittivity, and pydefect 0.10.1 for the correction", "known_error": "This sort of defect wasn't checked systematically, but donors' levels deeper than 0.1 eV were 0.4 eV from measured ones on average, and anion vacancies' 0.6 eV, and localised holes were up to 0.8 eV too deep; formation energies were 0.5 eV off for Schottky and Frenkel pairs, nearly all in halides, and a like calculation of neutral oxygen vacancies was 0.8 eV off."}, "notes": ["Charges from +1 to −1 were calculated, in a supercell of 88 atoms whose images lie 9.6 Å apart. There, at one mean-value k-point, away from Γ, VASP relaxed nine defect structures with PBEsol, and then, with r²SCAN, the best at each charge that the defect held. A relaxation stops, often at its first step in the second functional, once it is predicted to gain under 4 meV more in the first or 8 meV in the second, and that gain is counted. One that runs out of steps may have up to 50 meV left. The size correction (after Kumagai and Oba) uses a static permittivity of 5.9 to 11.6 by axis. Of two sites it is on the one that is lowest at a charge of −1, by 0.27 eV in PBEsol. Its other charges were started only there, and on another site its levels may differ.", "Only the nearest neighbours are listed, so longer bonds may be left out. In such a compound of W, HSE06's gap may be too wide as well as too narrow, and the levels' depths err with it. The edges' error also passes into the formation energies of charged states, and of those with a shallow or localised carrier.", "The remaining notes are on the crystal's structure and ground state.", "In a wide-gap oxide of Ti, V, Nb, Ta, Mo or W, the gap in r²SCAN is typically 0 to 15% below the measured edge of absorption, by our tests."], "caution": "Some of these results are doubtful; see the notes after them.", "values": {"host_band_gap_eV": 5.11, "stable_charges": [1, 0, -1], "transition_levels": [{"charges": "+1/0", "above_valence_band_eV": null, "below_conduction_band_eV": null}, {"charges": "0/-1", "above_valence_band_eV": 1.38, "below_conduction_band_eV": 3.73, "kind": "hole localised at the defect"}], "formation_energy_with_fermi_level_at_valence_band_top_eV": {"+1": 1.97, "0": 2.21, "-1": 3.59}, "formation_energy_with_fermi_level_in_mid_gap_eV": 1.03, "growth_for_these_energies": {"favours_the_defect": "most", "chemical_potentials_from_elements_at_0_K_eV": {"Li": -3.32}, "in_equilibrium_with": ["O₂ gas at 1000 K and 1 bar", "solid WO₃ from the Materials Project"]}, "opposite_growth": {"chemical_potentials_from_elements_at_0_K_eV": {"Li": -2.56}, "in_equilibrium_with": ["solid Li₂WO₄ from the Materials Project", "solid W₁₇O₄₇ from the Materials Project"], "adds_to_formation_energy_eV": 0.76}, "unpaired_electrons": {"+1": 0, "0": 1, "-1": 0}, "capture_of_a_carrier": {"charge_before": 0, "captures": "electron", "zero_phonon_line_eV": 3.73, "relaxation_energy_eV": 1.25, "mean_phonon_energy_meV": 60, "huang_rhys_factor": 20.7, "classical_barrier_to_nonradiative_capture_eV": 1.23, "emission_peak_if_radiative_eV": 2.48, "emission_width_at_300_K_eV": 0.71}}, "structure": {"cell": {"a": 5.06, "b": 7.049, "c": 8.33, "alpha": 69.66, "beta": 77.44, "gamma": 84.82}, "sites": [["Li", "2i", 0.3093, 0.2394, 0.4046], ["Li", "2i", 0.1409, 0.5024, 0.7666], ["W", "2i", 0.1873, 0.9507, 0.8354], ["W", "2i", 0.3017, 0.7466, 0.3221], ["O", "2i", 0.0497, 0.1063, 0.6323], ["O", "2i", 0.0799, 0.7118, 0.8679], ["O", "2i", 0.1801, 0.9144, 0.0749], ["O", "2i", 0.1789, 0.5217, 0.3201], ["O", "2i", 0.3553, 0.6868, 0.5362], ["O", "2i", 0.3529, 0.2522, 0.7999], ["O", "2i", 0.4607, 0.0623, 0.266]], "relaxed_in": "r²SCAN", "starting_structure": "a calculated one from the Materials Project"}, "ground_state": {"method": "r²SCAN", "program": "our DFT code", "energy_above_hull_meV_per_atom": 0, "magnetic_order": "none"}, "notes_on_the_results": {"notes": ["Aligned by the mean electrostatic potential, HSE06's valence-band top lies 0.71 eV below r²SCAN's, and its conduction-band bottom 0.43 eV above r²SCAN's, whose gap is 3.96 eV with the supercell's settings. These values leave out spin–orbit coupling, which narrows the ground state's gap by 0.03 eV. Unless it is said below, a deep level stays put while those edges move, so its depth changes by that edge's shift.", "The level (+1/0) isn't settled, since if the localised hole comes out too deep, it comes out too near the valence band. The crossing (+1/−1) doesn't depend on that, and lies 0.81 eV above the valence-band top. At the level (0/−1) the hole is localised on a single O (one with 1 Li and 2 W neighbours). Its energy is taken from the orbital that it empties, in the distorted cell with that orbital filled, since r²SCAN would spread it out, and moves with the valence-band top from r²SCAN to HSE06.", "At a charge of −1, its 4 nearest O (at first 1.97 to 2.03 Å away) move about 0.1 Å outwards. At a charge of +1, one O atom nearby moves 1.1 Å, and then has 1 O at 1.45 Å. At a charge of 0 the defect has the localised hole. 71% of its orbital is on one O, with 16% on another O nearby. The first O's 2 bonds to W, of 1.84 to 2.21 Å, lengthen by 0.13 Å, and its bond to Li, of 1.92 Å, lengthens by 0.04 Å.", "At a charge of 0 the defect can capture an electron from the conduction-band bottom, which frees 3.73 eV. The atoms then move, by 2.7 amu^½ Å in mass-weighted distance, and give 1.25 eV to phonons, so the emission peaks at 2.48 eV. Of that relaxation, 0.34 eV is the correction for the cell's size, mostly for the ions' polarisation beyond it. The motion and its forces are only those within the cell. By the forces that set off that motion, the phonons' mean energy is 60 meV, and so the Huang–Rhys factor is 21. That makes the band 0.65 eV wide at half its height in the cold, and 0.71 eV at 300 K. The two states' parabolas cross 1.2 eV up, which is the classical barrier to capture without light. Any error in HSE06's gap passes into these energies. Stiff modes rule the phonons' mean energy, so the Huang–Rhys factor is a lower bound. The electron is taken from its band's edge, though by this method it first traps itself in this crystal, by 0.77 eV, which would lower the zero-phonon line by as much. In our tests in GaN, this method's emission peaks were 0.15 to 0.9 eV too low.", "By this method a hole also traps itself in the perfect crystal, by 0.91 eV, so no more than the rest of its depth binds it to the defect.", "These numbers aren't settled, and are only for information. Counted from the valence-band top, the runs put the level (+1/0) at 0.24 eV.", "O₂ is taken as no richer than at 1000 K and 1 bar, and all else is at 0 K. With the Fermi level less than 1.52 eV below the conduction-band bottom its energy is below zero, so it would form until it had pushed the Fermi level back.", "The remaining notes are on the crystal's structure and ground state.", "The crystal's relaxation moved far from the starting structure."]}, "run_times": {"this_property": ["Our DFT code, r²SCAN single point (22 atoms, 45 k-points): 18 s on 4 vCPUs (AMD EPYC).", "Our DFT code, HSE06 single point with band energies (22 atoms, 24 k-points, bands at 4 k-points): 87 s on 16 vCPUs (AMD EPYC).", "Our DFT code, r²SCAN single point with band energies (22 atoms, 72 k-points, bands at 4 k-points): 10 s on 16 vCPUs (AMD EPYC).", "Our DFT code, r²SCAN DFPT Γ-point phonons, permittivity and Born charges with their ground state (22 atoms, 45 k-points, further k-points of its own for the field's response): 45 s on 16 vCPUs (AMD EPYC).", "pydefect, finite-size charge corrections, 16 runs: 2 to 4 s each on 4 vCPUs, summing to 42 s.", "Its runs, timed or not, include those on the perfect crystal, and any on an element, but not those behind its hull of competing phases."]}}